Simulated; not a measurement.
{"series": "XPS shifts: single H atoms in oxygen vacancies in amorphous InGaZnO₄", "what_changes": "its density, by the room that its melt was given", "about": "These values are gathered from the members' own records, and the series may have further members that aren't given here. A pair of members is compared in the methods that have both. The methods disagree on it if two put it in opposite orders, each by more than any stated margin, and it's otherwise too close to tell if one is within that margin. Signs are counted likewise. A percentage is null where the mean size is within the margin. Agreement between methods doesn't show that they're right.", "quantities": [{"quantity": "the mean over a film of the Ga 2p shift of a metal with a share of the trapped electrons at charge −1 (with two electrons trapped on metals), with the hole, in eV", "methods_and_checks": ["Plane-wave PAW DFT in VASP 6.6.1, with the potentials In_d, Ga_d_GW, Zn, O and H, at 450 eV, in a periodic amorphous cell of about 72 metal atoms, made self-consistent at the one k-point (¼, ¼, ¼). Each run begins with a rough one in PBEsol, which in a charged cell gives a BRMIX warning, as it starts from neutral atoms. Every run is a single point at a structure that r²SCAN relaxed in our DFT code, in a cell that a learned potential had quenched. A defect's structure is a minimum from a search about one site. It needn't be the lowest there, nor its charge the stable one. The cell has one defect for about 100 O, and a uniform background cancels any charge. Its O are matched to the perfect film's by the least movement, which also names any vacant site, and a distance from the defect is from the nearest of that site and its H. r²SCAN and LAK are meta-GGAs, and HSE06 is a screened hybrid. A shift is a core electron's binding energy, as XPS sees it, less its element's mean in the perfect cell. An initial-state shift has no hole, and is that of the depth of r²SCAN's 1s level, for the metals too. A shift with the hole comes from the cost in total energy of taking an electron from one atom's O 1s, In 3d, Ga 2p or Zn 2p shell and out of the cell, while the valence electrons relax, without spin, and the atoms and the other core electrons are held. That cost less the 1s level's depth is set against its mean over eight O, or two atoms of that metal, drawn at random from the perfect cell, and the difference is added to the initial-state shift. A defect's cell is aligned with the perfect one on the levels of the half of the atoms that lie furthest from the defect. The atoms described are any hydroxyl's O, the nearest metal to any H on metal and, where electrons are trapped, the nearby metal or pair of metals whose spheres gain most s electrons in r²SCAN. Beside an H, those must also match the metals that hold the electrons in our DFT code. If that leaves no O or no metal, the most changed one is added, which is that within 4 Å whose 1s level the defect moves most, up or down. In, Ga and Zn count as bonded to O within 2.65, 2.35 and 2.5 Å, and to H within 2.45, 2.2 and 2.25, and H to O within 1.3. An initial-state shift can have the wrong sign beside a defect: in our first 450 or so defects, r²SCAN's hole added 0.4 to 1.0 eV at a hydroxyl, and took 0.3 to 1.0 eV from a metal with trapped electrons, 0.2 ± 0.1 from a hydride's metal and 0.1 ± 0.2 from an O beside a vacancy. Beside a charged defect that was alone, with no free carriers, the shifts would be roughly 0.2 eV higher for each positive charge and lower for each negative one, which can be 100% of them, and that isn't added. The few drawn atoms leave the zero of the shifts with a hole unsure by about 0.04 eV, or 8% of a shift of 0.5 eV. In five defects' cells, a cutoff of 600 eV or four k-points moved r²SCAN's shifts by at most 0.01 eV, or 2% of their mean size. Between gases, such shifts were within about 5% of those of PySCF with all electrons, though each metal had only two or three gases. No larger cell was tried, and no second code has repeated a film. Against hydroxyls' measured O 1s shifts in eight crystalline hydroxides and oxyhydroxides, r²SCAN's were 14% (0.16 eV) off on average, mostly too small, which passes our bar of 25%. LAK's and HSE06's were 12% off. In amorphous InGaZnO₄, ZnGa₂O₄ and ZnAl₂O₄, seven separations of O 1s from a metal's line, less the same in that metal's own oxide, were 92% (0.23 eV) off in r²SCAN, which misses that bar, though the sources themselves scatter by 0.1 to 0.3 eV. The shifts of metal–metal bonds in GaSe and InSe had the right sign and were 33% too small, but are too few for a test. No shift at a vacancy or a hydride was checked. Sites with no such form, which can be most of them, give no value. Two sites that lead to one form count once, and a quantity is over those that have it in all its methods. The methods share their atoms, so they can agree on a difference that is only the sample's scatter."], "members": [{"member": "5.84 g/cm³, cooled at 10 K/ps", "note": "Over 36 values, with a standard error of about 0.05. In 6, the form leaves a lasting rearrangement of the film. In 28, the form lies over another that a wider search found at its site. In 36, the form is of a sort that in HSE06 is almost never as stable as charge +1, except in Ga-rich films with no In. In 15, the form is shallow in r²SCAN, and may ionise in a larger cell. In 1, the form relaxes to another structure in HSE06.", "r²SCAN": -0.57, "LAK": -0.61, "HSE06": -0.63}, {"member": "5.53 g/cm³, cooled at 10 K/ps", "note": "Over 5 values, with a standard error of about 0.14. In 2, the form is shallow in r²SCAN, and may ionise in a larger cell. In 2, the form lies over another that a wider search found at its site. In 5, the form is of a sort that in HSE06 is almost never as stable as charge +1, except in Ga-rich films with no In. In 2, the form leaves a lasting rearrangement of the film.", "r²SCAN": -0.8, "LAK": -0.82, "HSE06": -0.89}, {"member": "5.24 g/cm³, cooled at 10 K/ps", "note": "Over 11 values, with a standard error of about 0.08. In 5, the form lies over another that a wider search found at its site. In 11, the form is of a sort that in HSE06 is almost never as stable as charge +1, except in Ga-rich films with no In. In 3, the form is shallow in r²SCAN, and may ionise in a larger cell.", "r²SCAN": -0.55, "LAK": -0.57, "HSE06": -0.6}, {"member": "4.75 g/cm³, cooled at 10 K/ps", "note": "Over 5 values, with a standard error of about 0.19. In 2, the form is shallow in r²SCAN, and may ionise in a larger cell. In 2, the form lies over another that a wider search found at its site. In 5, the form is of a sort that in HSE06 is almost never as stable as charge +1, except in Ga-rich films with no In. In 1, the form relaxes to another structure in HSE06.", "r²SCAN": -0.66, "LAK": -0.69, "HSE06": -0.72}], "agreement": {"margin": 0.26, "all methods": {"on_each_member's_sign": {"agree": 4, "disagree": 0}, "on_each_pair's_order": {"agree": 0, "disagree": 0, "too_close_to_tell": 6}}, "LAK against r²SCAN": {"on_each_member's_sign": {"agree": 4, "disagree": 0}, "on_each_pair's_order": {"agree": 0, "disagree": 0, "too_close_to_tell": 6}, "mean_difference": -0.0275, "mean_absolute_difference_as_percent_of_the_mean_size": 4.3, "mean_absolute_difference_in_changes_between_members_as_percent_of_their_mean_size": null}, "HSE06 against r²SCAN": {"on_each_member's_sign": {"agree": 4, "disagree": 0}, "on_each_pair's_order": {"agree": 0, "disagree": 0, "too_close_to_tell": 6}, "mean_difference": -0.065, "mean_absolute_difference_as_percent_of_the_mean_size": 10.1, "mean_absolute_difference_in_changes_between_members_as_percent_of_their_mean_size": null}}}, {"quantity": "the mean over a film of the Ga 2p shift of the nearest metal to an H on metal at charge +1, with the hole, in eV", "methods_and_checks": ["Plane-wave PAW DFT in VASP 6.6.1, with the potentials In_d, Ga_d_GW, Zn, O and H, at 450 eV, in a periodic amorphous cell of about 72 metal atoms, made self-consistent at the one k-point (¼, ¼, ¼). Each run begins with a rough one in PBEsol, which in a charged cell gives a BRMIX warning, as it starts from neutral atoms. Every run is a single point at a structure that r²SCAN relaxed in our DFT code, in a cell that a learned potential had quenched. A defect's structure is a minimum from a search about one site. It needn't be the lowest there, nor its charge the stable one. The cell has one defect for about 100 O, and a uniform background cancels any charge. Its O are matched to the perfect film's by the least movement, which also names any vacant site, and a distance from the defect is from the nearest of that site and its H. r²SCAN and LAK are meta-GGAs, and HSE06 is a screened hybrid. A shift is a core electron's binding energy, as XPS sees it, less its element's mean in the perfect cell. An initial-state shift has no hole, and is that of the depth of r²SCAN's 1s level, for the metals too. A shift with the hole comes from the cost in total energy of taking an electron from one atom's O 1s, In 3d, Ga 2p or Zn 2p shell and out of the cell, while the valence electrons relax, without spin, and the atoms and the other core electrons are held. That cost less the 1s level's depth is set against its mean over eight O, or two atoms of that metal, drawn at random from the perfect cell, and the difference is added to the initial-state shift. A defect's cell is aligned with the perfect one on the levels of the half of the atoms that lie furthest from the defect. The atoms described are any hydroxyl's O, the nearest metal to any H on metal and, where electrons are trapped, the nearby metal or pair of metals whose spheres gain most s electrons in r²SCAN. Beside an H, those must also match the metals that hold the electrons in our DFT code. If that leaves no O or no metal, the most changed one is added, which is that within 4 Å whose 1s level the defect moves most, up or down. In, Ga and Zn count as bonded to O within 2.65, 2.35 and 2.5 Å, and to H within 2.45, 2.2 and 2.25, and H to O within 1.3. An initial-state shift can have the wrong sign beside a defect: in our first 450 or so defects, r²SCAN's hole added 0.4 to 1.0 eV at a hydroxyl, and took 0.3 to 1.0 eV from a metal with trapped electrons, 0.2 ± 0.1 from a hydride's metal and 0.1 ± 0.2 from an O beside a vacancy. Beside a charged defect that was alone, with no free carriers, the shifts would be roughly 0.2 eV higher for each positive charge and lower for each negative one, which can be 100% of them, and that isn't added. The few drawn atoms leave the zero of the shifts with a hole unsure by about 0.04 eV, or 8% of a shift of 0.5 eV. In five defects' cells, a cutoff of 600 eV or four k-points moved r²SCAN's shifts by at most 0.01 eV, or 2% of their mean size. Between gases, such shifts were within about 5% of those of PySCF with all electrons, though each metal had only two or three gases. No larger cell was tried, and no second code has repeated a film. Against hydroxyls' measured O 1s shifts in eight crystalline hydroxides and oxyhydroxides, r²SCAN's were 14% (0.16 eV) off on average, mostly too small, which passes our bar of 25%. LAK's and HSE06's were 12% off. In amorphous InGaZnO₄, ZnGa₂O₄ and ZnAl₂O₄, seven separations of O 1s from a metal's line, less the same in that metal's own oxide, were 92% (0.23 eV) off in r²SCAN, which misses that bar, though the sources themselves scatter by 0.1 to 0.3 eV. The shifts of metal–metal bonds in GaSe and InSe had the right sign and were 33% too small, but are too few for a test. No shift at a vacancy or a hydride was checked. Sites with no such form, which can be most of them, give no value. Two sites that lead to one form count once, and a quantity is over those that have it in all its methods. The methods share their atoms, so they can agree on a difference that is only the sample's scatter."], "members": [{"member": "5.84 g/cm³, cooled at 10 K/ps", "note": "Over 22 values, with a standard error of about 0.06. In 4, the form leaves a lasting rearrangement of the film. In 3, the form lies over another that a wider search found at its site.", "r²SCAN": 0.14, "LAK": 0.13, "HSE06": 0.14}, {"member": "5.53 g/cm³, cooled at 10 K/ps", "note": "Over 14 values, with a standard error of about 0.10. In 4, the form leaves a lasting rearrangement of the film.", "r²SCAN": 0.2, "LAK": 0.21, "HSE06": 0.22}, {"member": "5.24 g/cm³, cooled at 10 K/ps", "note": "Over 13 values, with a standard error of about 0.07. In 2, the form relaxes to another structure in HSE06. In 1, the form lies over another that a wider search found at its site. In 2, the form leaves a lasting rearrangement of the film.", "r²SCAN": 0.19, "LAK": 0.19, "HSE06": 0.19}, {"member": "4.75 g/cm³, cooled at 10 K/ps", "note": "Over 13 values, with a standard error of about 0.09. In 2, the form leaves a lasting rearrangement of the film. In 2, the form lies over another that a wider search found at its site.", "r²SCAN": 0.33, "LAK": 0.34, "HSE06": 0.35}], "agreement": {"margin": 0.14, "all methods": {"on_each_member's_sign": {"agree": 3, "disagree": 0, "too_close_to_tell": 1}, "on_each_pair's_order": {"agree": 1, "disagree": 0, "too_close_to_tell": 5}}, "LAK against r²SCAN": {"on_each_member's_sign": {"agree": 3, "disagree": 0, "too_close_to_tell": 1}, "on_each_pair's_order": {"agree": 1, "disagree": 0, "too_close_to_tell": 5}, "mean_difference": 0.0025, "mean_absolute_difference_as_percent_of_the_mean_size": 3.5, "mean_absolute_difference_in_changes_between_members_as_percent_of_their_mean_size": null}, "HSE06 against r²SCAN": {"on_each_member's_sign": {"agree": 3, "disagree": 0, "too_close_to_tell": 1}, "on_each_pair's_order": {"agree": 1, "disagree": 0, "too_close_to_tell": 5}, "mean_difference": 0.01, "mean_absolute_difference_as_percent_of_the_mean_size": 4.7, "mean_absolute_difference_in_changes_between_members_as_percent_of_their_mean_size": null}}}, {"quantity": "the mean over a film of the Ga 2p shift of the nearest metal to an H on metal at charge −1 (with two electrons trapped on metals), with the hole, in eV", "methods_and_checks": ["Plane-wave PAW DFT in VASP 6.6.1, with the potentials In_d, Ga_d_GW, Zn, O and H, at 450 eV, in a periodic amorphous cell of about 72 metal atoms, made self-consistent at the one k-point (¼, ¼, ¼). Each run begins with a rough one in PBEsol, which in a charged cell gives a BRMIX warning, as it starts from neutral atoms. Every run is a single point at a structure that r²SCAN relaxed in our DFT code, in a cell that a learned potential had quenched. A defect's structure is a minimum from a search about one site. It needn't be the lowest there, nor its charge the stable one. The cell has one defect for about 100 O, and a uniform background cancels any charge. Its O are matched to the perfect film's by the least movement, which also names any vacant site, and a distance from the defect is from the nearest of that site and its H. r²SCAN and LAK are meta-GGAs, and HSE06 is a screened hybrid. A shift is a core electron's binding energy, as XPS sees it, less its element's mean in the perfect cell. An initial-state shift has no hole, and is that of the depth of r²SCAN's 1s level, for the metals too. A shift with the hole comes from the cost in total energy of taking an electron from one atom's O 1s, In 3d, Ga 2p or Zn 2p shell and out of the cell, while the valence electrons relax, without spin, and the atoms and the other core electrons are held. That cost less the 1s level's depth is set against its mean over eight O, or two atoms of that metal, drawn at random from the perfect cell, and the difference is added to the initial-state shift. A defect's cell is aligned with the perfect one on the levels of the half of the atoms that lie furthest from the defect. The atoms described are any hydroxyl's O, the nearest metal to any H on metal and, where electrons are trapped, the nearby metal or pair of metals whose spheres gain most s electrons in r²SCAN. Beside an H, those must also match the metals that hold the electrons in our DFT code. If that leaves no O or no metal, the most changed one is added, which is that within 4 Å whose 1s level the defect moves most, up or down. In, Ga and Zn count as bonded to O within 2.65, 2.35 and 2.5 Å, and to H within 2.45, 2.2 and 2.25, and H to O within 1.3. An initial-state shift can have the wrong sign beside a defect: in our first 450 or so defects, r²SCAN's hole added 0.4 to 1.0 eV at a hydroxyl, and took 0.3 to 1.0 eV from a metal with trapped electrons, 0.2 ± 0.1 from a hydride's metal and 0.1 ± 0.2 from an O beside a vacancy. Beside a charged defect that was alone, with no free carriers, the shifts would be roughly 0.2 eV higher for each positive charge and lower for each negative one, which can be 100% of them, and that isn't added. The few drawn atoms leave the zero of the shifts with a hole unsure by about 0.04 eV, or 8% of a shift of 0.5 eV. In five defects' cells, a cutoff of 600 eV or four k-points moved r²SCAN's shifts by at most 0.01 eV, or 2% of their mean size. Between gases, such shifts were within about 5% of those of PySCF with all electrons, though each metal had only two or three gases. No larger cell was tried, and no second code has repeated a film. Against hydroxyls' measured O 1s shifts in eight crystalline hydroxides and oxyhydroxides, r²SCAN's were 14% (0.16 eV) off on average, mostly too small, which passes our bar of 25%. LAK's and HSE06's were 12% off. In amorphous InGaZnO₄, ZnGa₂O₄ and ZnAl₂O₄, seven separations of O 1s from a metal's line, less the same in that metal's own oxide, were 92% (0.23 eV) off in r²SCAN, which misses that bar, though the sources themselves scatter by 0.1 to 0.3 eV. The shifts of metal–metal bonds in GaSe and InSe had the right sign and were 33% too small, but are too few for a test. No shift at a vacancy or a hydride was checked. Sites with no such form, which can be most of them, give no value. Two sites that lead to one form count once, and a quantity is over those that have it in all its methods. The methods share their atoms, so they can agree on a difference that is only the sample's scatter."], "members": [{"member": "5.84 g/cm³, cooled at 10 K/ps", "note": "Over 24 values, with a standard error of about 0.04. In 7, the form leaves a lasting rearrangement of the film. In 16, the form lies over another that a wider search found at its site. In 24, the form is of a sort that in HSE06 is almost never as stable as charge +1, except in Ga-rich films with no In. In 16, the form is shallow in r²SCAN, and may ionise in a larger cell. In 1, the form relaxes to another structure in HSE06.", "r²SCAN": -0.18, "LAK": -0.2, "HSE06": -0.21}, {"member": "5.53 g/cm³, cooled at 10 K/ps", "note": "Over 15 values, with a standard error of about 0.09. In 5, the form lies over another that a wider search found at its site. In 15, the form is of a sort that in HSE06 is almost never as stable as charge +1, except in Ga-rich films with no In. In 6, the form leaves a lasting rearrangement of the film. In 4, the form is shallow in r²SCAN, and may ionise in a larger cell. In 1, the form relaxes to another structure in HSE06.", "r²SCAN": -0.03, "LAK": -0.02, "HSE06": -0.05}, {"member": "5.24 g/cm³, cooled at 10 K/ps", "note": "Over 16 values, with a standard error of about 0.07. In 7, the form is shallow in r²SCAN, and may ionise in a larger cell. In 16, the form is of a sort that in HSE06 is almost never as stable as charge +1, except in Ga-rich films with no In. In 7, the form lies over another that a wider search found at its site. In 3, the form leaves a lasting rearrangement of the film.", "r²SCAN": -0.04, "LAK": -0.04, "HSE06": -0.05}, {"member": "4.75 g/cm³, cooled at 10 K/ps", "note": "Over 17 values, with a standard error of about 0.07. In 10, the form is shallow in r²SCAN, and may ionise in a larger cell. In 6, the form lies over another that a wider search found at its site. In 17, the form is of a sort that in HSE06 is almost never as stable as charge +1, except in Ga-rich films with no In. In 2, the form leaves a lasting rearrangement of the film.", "r²SCAN": -0.11, "LAK": -0.1, "HSE06": -0.14}], "agreement": {"margin": 0.13, "all methods": {"on_each_member's_sign": {"agree": 1, "disagree": 0, "too_close_to_tell": 3}, "on_each_pair's_order": {"agree": 2, "disagree": 0, "too_close_to_tell": 4}}, "LAK against r²SCAN": {"on_each_member's_sign": {"agree": 1, "disagree": 0, "too_close_to_tell": 3}, "on_each_pair's_order": {"agree": 2, "disagree": 0, "too_close_to_tell": 4}, "mean_difference": 0.0, "mean_absolute_difference_as_percent_of_the_mean_size": null, "mean_absolute_difference_in_changes_between_members_as_percent_of_their_mean_size": null}, "HSE06 against r²SCAN": {"on_each_member's_sign": {"agree": 1, "disagree": 0, "too_close_to_tell": 3}, "on_each_pair's_order": {"agree": 2, "disagree": 0, "too_close_to_tell": 4}, "mean_difference": -0.0225, "mean_absolute_difference_as_percent_of_the_mean_size": null, "mean_absolute_difference_in_changes_between_members_as_percent_of_their_mean_size": null}}}, {"quantity": "the mean over a film of the In 3d shift of a metal with a share of the trapped electrons at charge −1 (with two electrons trapped on metals), with the hole, in eV", "methods_and_checks": ["Plane-wave PAW DFT in VASP 6.6.1, with the potentials In_d, Ga_d_GW, Zn, O and H, at 450 eV, in a periodic amorphous cell of about 72 metal atoms, made self-consistent at the one k-point (¼, ¼, ¼). Each run begins with a rough one in PBEsol, which in a charged cell gives a BRMIX warning, as it starts from neutral atoms. Every run is a single point at a structure that r²SCAN relaxed in our DFT code, in a cell that a learned potential had quenched. A defect's structure is a minimum from a search about one site. It needn't be the lowest there, nor its charge the stable one. The cell has one defect for about 100 O, and a uniform background cancels any charge. Its O are matched to the perfect film's by the least movement, which also names any vacant site, and a distance from the defect is from the nearest of that site and its H. r²SCAN and LAK are meta-GGAs, and HSE06 is a screened hybrid. A shift is a core electron's binding energy, as XPS sees it, less its element's mean in the perfect cell. An initial-state shift has no hole, and is that of the depth of r²SCAN's 1s level, for the metals too. A shift with the hole comes from the cost in total energy of taking an electron from one atom's O 1s, In 3d, Ga 2p or Zn 2p shell and out of the cell, while the valence electrons relax, without spin, and the atoms and the other core electrons are held. That cost less the 1s level's depth is set against its mean over eight O, or two atoms of that metal, drawn at random from the perfect cell, and the difference is added to the initial-state shift. A defect's cell is aligned with the perfect one on the levels of the half of the atoms that lie furthest from the defect. The atoms described are any hydroxyl's O, the nearest metal to any H on metal and, where electrons are trapped, the nearby metal or pair of metals whose spheres gain most s electrons in r²SCAN. Beside an H, those must also match the metals that hold the electrons in our DFT code. If that leaves no O or no metal, the most changed one is added, which is that within 4 Å whose 1s level the defect moves most, up or down. In, Ga and Zn count as bonded to O within 2.65, 2.35 and 2.5 Å, and to H within 2.45, 2.2 and 2.25, and H to O within 1.3. An initial-state shift can have the wrong sign beside a defect: in our first 450 or so defects, r²SCAN's hole added 0.4 to 1.0 eV at a hydroxyl, and took 0.3 to 1.0 eV from a metal with trapped electrons, 0.2 ± 0.1 from a hydride's metal and 0.1 ± 0.2 from an O beside a vacancy. Beside a charged defect that was alone, with no free carriers, the shifts would be roughly 0.2 eV higher for each positive charge and lower for each negative one, which can be 100% of them, and that isn't added. The few drawn atoms leave the zero of the shifts with a hole unsure by about 0.04 eV, or 8% of a shift of 0.5 eV. In five defects' cells, a cutoff of 600 eV or four k-points moved r²SCAN's shifts by at most 0.01 eV, or 2% of their mean size. Between gases, such shifts were within about 5% of those of PySCF with all electrons, though each metal had only two or three gases. No larger cell was tried, and no second code has repeated a film. Against hydroxyls' measured O 1s shifts in eight crystalline hydroxides and oxyhydroxides, r²SCAN's were 14% (0.16 eV) off on average, mostly too small, which passes our bar of 25%. LAK's and HSE06's were 12% off. In amorphous InGaZnO₄, ZnGa₂O₄ and ZnAl₂O₄, seven separations of O 1s from a metal's line, less the same in that metal's own oxide, were 92% (0.23 eV) off in r²SCAN, which misses that bar, though the sources themselves scatter by 0.1 to 0.3 eV. The shifts of metal–metal bonds in GaSe and InSe had the right sign and were 33% too small, but are too few for a test. No shift at a vacancy or a hydride was checked. Sites with no such form, which can be most of them, give no value. Two sites that lead to one form count once, and a quantity is over those that have it in all its methods. The methods share their atoms, so they can agree on a difference that is only the sample's scatter."], "members": [{"member": "5.84 g/cm³, cooled at 10 K/ps", "note": "Over 50 values, with a standard error of about 0.05. In 31, the form is shallow in r²SCAN, and may ionise in a larger cell. In 50, the form is of a sort that in HSE06 is almost never as stable as charge +1, except in Ga-rich films with no In. In 30, the form lies over another that a wider search found at its site. In 9, the form leaves a lasting rearrangement of the film. In 3, the form relaxes to another structure in HSE06.", "r²SCAN": -0.46, "LAK": -0.46, "HSE06": -0.53}, {"member": "5.53 g/cm³, cooled at 10 K/ps", "note": "Over 32 values, with a standard error of about 0.05. In 12, the form lies over another that a wider search found at its site. In 32, the form is of a sort that in HSE06 is almost never as stable as charge +1, except in Ga-rich films with no In. In 10, the form leaves a lasting rearrangement of the film. In 11, the form is shallow in r²SCAN, and may ionise in a larger cell. In 3, the form relaxes to another structure in HSE06.", "r²SCAN": -0.39, "LAK": -0.39, "HSE06": -0.44}, {"member": "5.24 g/cm³, cooled at 10 K/ps", "note": "Over 28 values, with a standard error of about 0.07. In 13, the form is shallow in r²SCAN, and may ionise in a larger cell. In 28, the form is of a sort that in HSE06 is almost never as stable as charge +1, except in Ga-rich films with no In. In 12, the form lies over another that a wider search found at its site. In 3, the form leaves a lasting rearrangement of the film.", "r²SCAN": -0.44, "LAK": -0.44, "HSE06": -0.5}, {"member": "4.75 g/cm³, cooled at 10 K/ps", "note": "Over 30 values, with a standard error of about 0.08. In 17, the form is shallow in r²SCAN, and may ionise in a larger cell. In 6, the form lies over another that a wider search found at its site. In 30, the form is of a sort that in HSE06 is almost never as stable as charge +1, except in Ga-rich films with no In. In 1, the form relaxes to another structure in HSE06. In 2, the form leaves a lasting rearrangement of the film.", "r²SCAN": -0.59, "LAK": -0.56, "HSE06": -0.66}], "agreement": {"margin": 0.11, "all methods": {"on_each_member's_sign": {"agree": 4, "disagree": 0}, "on_each_pair's_order": {"agree": 2, "disagree": 0, "too_close_to_tell": 4}}, "LAK against r²SCAN": {"on_each_member's_sign": {"agree": 4, "disagree": 0}, "on_each_pair's_order": {"agree": 2, "disagree": 0, "too_close_to_tell": 4}, "mean_difference": 0.0075, "mean_absolute_difference_as_percent_of_the_mean_size": 1.6, "mean_absolute_difference_in_changes_between_members_as_percent_of_their_mean_size": null}, "HSE06 against r²SCAN": {"on_each_member's_sign": {"agree": 4, "disagree": 0}, "on_each_pair's_order": {"agree": 3, "disagree": 0, "too_close_to_tell": 3}, "mean_difference": -0.0625, "mean_absolute_difference_as_percent_of_the_mean_size": 13.3, "mean_absolute_difference_in_changes_between_members_as_percent_of_their_mean_size": null}}}, {"quantity": "the mean over a film of the In 3d shift of the nearest metal to an H on metal at charge +1, with the hole, in eV", "methods_and_checks": ["Plane-wave PAW DFT in VASP 6.6.1, with the potentials In_d, Ga_d_GW, Zn, O and H, at 450 eV, in a periodic amorphous cell of about 72 metal atoms, made self-consistent at the one k-point (¼, ¼, ¼). Each run begins with a rough one in PBEsol, which in a charged cell gives a BRMIX warning, as it starts from neutral atoms. Every run is a single point at a structure that r²SCAN relaxed in our DFT code, in a cell that a learned potential had quenched. A defect's structure is a minimum from a search about one site. It needn't be the lowest there, nor its charge the stable one. The cell has one defect for about 100 O, and a uniform background cancels any charge. Its O are matched to the perfect film's by the least movement, which also names any vacant site, and a distance from the defect is from the nearest of that site and its H. r²SCAN and LAK are meta-GGAs, and HSE06 is a screened hybrid. A shift is a core electron's binding energy, as XPS sees it, less its element's mean in the perfect cell. An initial-state shift has no hole, and is that of the depth of r²SCAN's 1s level, for the metals too. A shift with the hole comes from the cost in total energy of taking an electron from one atom's O 1s, In 3d, Ga 2p or Zn 2p shell and out of the cell, while the valence electrons relax, without spin, and the atoms and the other core electrons are held. That cost less the 1s level's depth is set against its mean over eight O, or two atoms of that metal, drawn at random from the perfect cell, and the difference is added to the initial-state shift. A defect's cell is aligned with the perfect one on the levels of the half of the atoms that lie furthest from the defect. The atoms described are any hydroxyl's O, the nearest metal to any H on metal and, where electrons are trapped, the nearby metal or pair of metals whose spheres gain most s electrons in r²SCAN. Beside an H, those must also match the metals that hold the electrons in our DFT code. If that leaves no O or no metal, the most changed one is added, which is that within 4 Å whose 1s level the defect moves most, up or down. In, Ga and Zn count as bonded to O within 2.65, 2.35 and 2.5 Å, and to H within 2.45, 2.2 and 2.25, and H to O within 1.3. An initial-state shift can have the wrong sign beside a defect: in our first 450 or so defects, r²SCAN's hole added 0.4 to 1.0 eV at a hydroxyl, and took 0.3 to 1.0 eV from a metal with trapped electrons, 0.2 ± 0.1 from a hydride's metal and 0.1 ± 0.2 from an O beside a vacancy. Beside a charged defect that was alone, with no free carriers, the shifts would be roughly 0.2 eV higher for each positive charge and lower for each negative one, which can be 100% of them, and that isn't added. The few drawn atoms leave the zero of the shifts with a hole unsure by about 0.04 eV, or 8% of a shift of 0.5 eV. In five defects' cells, a cutoff of 600 eV or four k-points moved r²SCAN's shifts by at most 0.01 eV, or 2% of their mean size. Between gases, such shifts were within about 5% of those of PySCF with all electrons, though each metal had only two or three gases. No larger cell was tried, and no second code has repeated a film. Against hydroxyls' measured O 1s shifts in eight crystalline hydroxides and oxyhydroxides, r²SCAN's were 14% (0.16 eV) off on average, mostly too small, which passes our bar of 25%. LAK's and HSE06's were 12% off. In amorphous InGaZnO₄, ZnGa₂O₄ and ZnAl₂O₄, seven separations of O 1s from a metal's line, less the same in that metal's own oxide, were 92% (0.23 eV) off in r²SCAN, which misses that bar, though the sources themselves scatter by 0.1 to 0.3 eV. The shifts of metal–metal bonds in GaSe and InSe had the right sign and were 33% too small, but are too few for a test. No shift at a vacancy or a hydride was checked. Sites with no such form, which can be most of them, give no value. Two sites that lead to one form count once, and a quantity is over those that have it in all its methods. The methods share their atoms, so they can agree on a difference that is only the sample's scatter."], "members": [{"member": "5.84 g/cm³, cooled at 10 K/ps", "note": "Over 9 values, with a standard error of about 0.09. In 2, the form leaves a lasting rearrangement of the film. In 1, the form relaxes to another structure in HSE06.", "r²SCAN": 0.19, "LAK": 0.2, "HSE06": 0.19}, {"member": "5.53 g/cm³, cooled at 10 K/ps", "note": "Over 6 values, with a standard error of about 0.10. In 1, the form leaves a lasting rearrangement of the film. In 1, the form lies over another that a wider search found at its site. In 1, the form relaxes to another structure in HSE06.", "r²SCAN": 0.25, "LAK": 0.24, "HSE06": 0.26}, {"member": "5.24 g/cm³, cooled at 10 K/ps", "note": "Over 4 values, with a standard error of about 0.11. In 1, the form lies over another that a wider search found at its site. In 1, the form leaves a lasting rearrangement of the film.", "r²SCAN": 0.13, "LAK": 0.13, "HSE06": 0.13}, {"member": "4.75 g/cm³, cooled at 10 K/ps", "note": "Over 7 values, with a standard error of about 0.08. In 1, the form leaves a lasting rearrangement of the film. In 1, the form lies over another that a wider search found at its site.", "r²SCAN": 0.25, "LAK": 0.25, "HSE06": 0.25}], "agreement": {"margin": 0.15, "all methods": {"on_each_member's_sign": {"agree": 3, "disagree": 0, "too_close_to_tell": 1}, "on_each_pair's_order": {"agree": 0, "disagree": 0, "too_close_to_tell": 6}}, "LAK against r²SCAN": {"on_each_member's_sign": {"agree": 3, "disagree": 0, "too_close_to_tell": 1}, "on_each_pair's_order": {"agree": 0, "disagree": 0, "too_close_to_tell": 6}, "mean_difference": 0.0, "mean_absolute_difference_as_percent_of_the_mean_size": 2.4, "mean_absolute_difference_in_changes_between_members_as_percent_of_their_mean_size": null}, "HSE06 against r²SCAN": {"on_each_member's_sign": {"agree": 3, "disagree": 0, "too_close_to_tell": 1}, "on_each_pair's_order": {"agree": 0, "disagree": 0, "too_close_to_tell": 6}, "mean_difference": 0.0025, "mean_absolute_difference_as_percent_of_the_mean_size": 1.2, "mean_absolute_difference_in_changes_between_members_as_percent_of_their_mean_size": null}}}, {"quantity": "the mean over a film of the In 3d shift of the nearest metal to an H on metal at charge −1 (with two electrons trapped on metals), with the hole, in eV", "methods_and_checks": ["Plane-wave PAW DFT in VASP 6.6.1, with the potentials In_d, Ga_d_GW, Zn, O and H, at 450 eV, in a periodic amorphous cell of about 72 metal atoms, made self-consistent at the one k-point (¼, ¼, ¼). Each run begins with a rough one in PBEsol, which in a charged cell gives a BRMIX warning, as it starts from neutral atoms. Every run is a single point at a structure that r²SCAN relaxed in our DFT code, in a cell that a learned potential had quenched. A defect's structure is a minimum from a search about one site. It needn't be the lowest there, nor its charge the stable one. The cell has one defect for about 100 O, and a uniform background cancels any charge. Its O are matched to the perfect film's by the least movement, which also names any vacant site, and a distance from the defect is from the nearest of that site and its H. r²SCAN and LAK are meta-GGAs, and HSE06 is a screened hybrid. A shift is a core electron's binding energy, as XPS sees it, less its element's mean in the perfect cell. An initial-state shift has no hole, and is that of the depth of r²SCAN's 1s level, for the metals too. A shift with the hole comes from the cost in total energy of taking an electron from one atom's O 1s, In 3d, Ga 2p or Zn 2p shell and out of the cell, while the valence electrons relax, without spin, and the atoms and the other core electrons are held. That cost less the 1s level's depth is set against its mean over eight O, or two atoms of that metal, drawn at random from the perfect cell, and the difference is added to the initial-state shift. A defect's cell is aligned with the perfect one on the levels of the half of the atoms that lie furthest from the defect. The atoms described are any hydroxyl's O, the nearest metal to any H on metal and, where electrons are trapped, the nearby metal or pair of metals whose spheres gain most s electrons in r²SCAN. Beside an H, those must also match the metals that hold the electrons in our DFT code. If that leaves no O or no metal, the most changed one is added, which is that within 4 Å whose 1s level the defect moves most, up or down. In, Ga and Zn count as bonded to O within 2.65, 2.35 and 2.5 Å, and to H within 2.45, 2.2 and 2.25, and H to O within 1.3. An initial-state shift can have the wrong sign beside a defect: in our first 450 or so defects, r²SCAN's hole added 0.4 to 1.0 eV at a hydroxyl, and took 0.3 to 1.0 eV from a metal with trapped electrons, 0.2 ± 0.1 from a hydride's metal and 0.1 ± 0.2 from an O beside a vacancy. Beside a charged defect that was alone, with no free carriers, the shifts would be roughly 0.2 eV higher for each positive charge and lower for each negative one, which can be 100% of them, and that isn't added. The few drawn atoms leave the zero of the shifts with a hole unsure by about 0.04 eV, or 8% of a shift of 0.5 eV. In five defects' cells, a cutoff of 600 eV or four k-points moved r²SCAN's shifts by at most 0.01 eV, or 2% of their mean size. Between gases, such shifts were within about 5% of those of PySCF with all electrons, though each metal had only two or three gases. No larger cell was tried, and no second code has repeated a film. Against hydroxyls' measured O 1s shifts in eight crystalline hydroxides and oxyhydroxides, r²SCAN's were 14% (0.16 eV) off on average, mostly too small, which passes our bar of 25%. LAK's and HSE06's were 12% off. In amorphous InGaZnO₄, ZnGa₂O₄ and ZnAl₂O₄, seven separations of O 1s from a metal's line, less the same in that metal's own oxide, were 92% (0.23 eV) off in r²SCAN, which misses that bar, though the sources themselves scatter by 0.1 to 0.3 eV. The shifts of metal–metal bonds in GaSe and InSe had the right sign and were 33% too small, but are too few for a test. No shift at a vacancy or a hydride was checked. Sites with no such form, which can be most of them, give no value. Two sites that lead to one form count once, and a quantity is over those that have it in all its methods. The methods share their atoms, so they can agree on a difference that is only the sample's scatter."], "members": [{"member": "5.84 g/cm³, cooled at 10 K/ps", "note": "Over 16 values, with a standard error of about 0.07. In 9, the form is shallow in r²SCAN, and may ionise in a larger cell. In 13, the form lies over another that a wider search found at its site. In 16, the form is of a sort that in HSE06 is almost never as stable as charge +1, except in Ga-rich films with no In. In 2, the form leaves a lasting rearrangement of the film.", "r²SCAN": -0.18, "LAK": -0.18, "HSE06": -0.21}, {"member": "5.53 g/cm³, cooled at 10 K/ps", "note": "Over 4 values, with a standard error of about 0.07. In 4, the form is of a sort that in HSE06 is almost never as stable as charge +1, except in Ga-rich films with no In. In 2, the form is shallow in r²SCAN, and may ionise in a larger cell. In 3, the form lies over another that a wider search found at its site. In 1, the form relaxes to another structure in HSE06.", "r²SCAN": -0.03, "LAK": -0.02, "HSE06": -0.03}, {"member": "4.75 g/cm³, cooled at 10 K/ps", "note": "Over 4 values, with a standard error of about 0.18. In 4, the form is of a sort that in HSE06 is almost never as stable as charge +1, except in Ga-rich films with no In. In 1, the form relaxes to another structure in HSE06. In 2, the form is shallow in r²SCAN, and may ionise in a larger cell. In 1, the form lies over another that a wider search found at its site.", "r²SCAN": 0.08, "LAK": 0.09, "HSE06": 0.07}], "agreement": {"margin": 0.25, "all methods": {"on_each_member's_sign": {"agree": 0, "disagree": 0, "too_close_to_tell": 3}, "on_each_pair's_order": {"agree": 1, "disagree": 0, "too_close_to_tell": 2}}, "LAK against r²SCAN": {"on_each_member's_sign": {"agree": 0, "disagree": 0, "too_close_to_tell": 3}, "on_each_pair's_order": {"agree": 1, "disagree": 0, "too_close_to_tell": 2}, "mean_difference": 0.00667, "mean_absolute_difference_as_percent_of_the_mean_size": null, "mean_absolute_difference_in_changes_between_members_as_percent_of_their_mean_size": null}, "HSE06 against r²SCAN": {"on_each_member's_sign": {"agree": 0, "disagree": 0, "too_close_to_tell": 3}, "on_each_pair's_order": {"agree": 1, "disagree": 0, "too_close_to_tell": 2}, "mean_difference": -0.0133, "mean_absolute_difference_as_percent_of_the_mean_size": null, "mean_absolute_difference_in_changes_between_members_as_percent_of_their_mean_size": null}}}, {"quantity": "the mean over a film of the O 1s shift of the most changed O within 4 Å at charge +1, with the hole, in eV", "methods_and_checks": ["Plane-wave PAW DFT in VASP 6.6.1, with the potentials In_d, Ga_d_GW, Zn, O and H, at 450 eV, in a periodic amorphous cell of about 72 metal atoms, made self-consistent at the one k-point (¼, ¼, ¼). Each run begins with a rough one in PBEsol, which in a charged cell gives a BRMIX warning, as it starts from neutral atoms. Every run is a single point at a structure that r²SCAN relaxed in our DFT code, in a cell that a learned potential had quenched. A defect's structure is a minimum from a search about one site. It needn't be the lowest there, nor its charge the stable one. The cell has one defect for about 100 O, and a uniform background cancels any charge. Its O are matched to the perfect film's by the least movement, which also names any vacant site, and a distance from the defect is from the nearest of that site and its H. r²SCAN and LAK are meta-GGAs, and HSE06 is a screened hybrid. A shift is a core electron's binding energy, as XPS sees it, less its element's mean in the perfect cell. An initial-state shift has no hole, and is that of the depth of r²SCAN's 1s level, for the metals too. A shift with the hole comes from the cost in total energy of taking an electron from one atom's O 1s, In 3d, Ga 2p or Zn 2p shell and out of the cell, while the valence electrons relax, without spin, and the atoms and the other core electrons are held. That cost less the 1s level's depth is set against its mean over eight O, or two atoms of that metal, drawn at random from the perfect cell, and the difference is added to the initial-state shift. A defect's cell is aligned with the perfect one on the levels of the half of the atoms that lie furthest from the defect. The atoms described are any hydroxyl's O, the nearest metal to any H on metal and, where electrons are trapped, the nearby metal or pair of metals whose spheres gain most s electrons in r²SCAN. Beside an H, those must also match the metals that hold the electrons in our DFT code. If that leaves no O or no metal, the most changed one is added, which is that within 4 Å whose 1s level the defect moves most, up or down. In, Ga and Zn count as bonded to O within 2.65, 2.35 and 2.5 Å, and to H within 2.45, 2.2 and 2.25, and H to O within 1.3. An initial-state shift can have the wrong sign beside a defect: in our first 450 or so defects, r²SCAN's hole added 0.4 to 1.0 eV at a hydroxyl, and took 0.3 to 1.0 eV from a metal with trapped electrons, 0.2 ± 0.1 from a hydride's metal and 0.1 ± 0.2 from an O beside a vacancy. Beside a charged defect that was alone, with no free carriers, the shifts would be roughly 0.2 eV higher for each positive charge and lower for each negative one, which can be 100% of them, and that isn't added. The few drawn atoms leave the zero of the shifts with a hole unsure by about 0.04 eV, or 8% of a shift of 0.5 eV. In five defects' cells, a cutoff of 600 eV or four k-points moved r²SCAN's shifts by at most 0.01 eV, or 2% of their mean size. Between gases, such shifts were within about 5% of those of PySCF with all electrons, though each metal had only two or three gases. No larger cell was tried, and no second code has repeated a film. Against hydroxyls' measured O 1s shifts in eight crystalline hydroxides and oxyhydroxides, r²SCAN's were 14% (0.16 eV) off on average, mostly too small, which passes our bar of 25%. LAK's and HSE06's were 12% off. In amorphous InGaZnO₄, ZnGa₂O₄ and ZnAl₂O₄, seven separations of O 1s from a metal's line, less the same in that metal's own oxide, were 92% (0.23 eV) off in r²SCAN, which misses that bar, though the sources themselves scatter by 0.1 to 0.3 eV. The shifts of metal–metal bonds in GaSe and InSe had the right sign and were 33% too small, but are too few for a test. No shift at a vacancy or a hydride was checked. Sites with no such form, which can be most of them, give no value. Two sites that lead to one form count once, and a quantity is over those that have it in all its methods. The methods share their atoms, so they can agree on a difference that is only the sample's scatter."], "members": [{"member": "5.84 g/cm³, cooled at 10 K/ps", "note": "Over 48 values, with a standard error of about 0.06. In 10, the form leaves a lasting rearrangement of the film. In 4, the form lies over another that a wider search found at its site. In 2, the form relaxes to another structure in HSE06.", "r²SCAN": 0.16, "LAK": 0.17, "HSE06": 0.17}, {"member": "5.53 g/cm³, cooled at 10 K/ps", "note": "Over 24 values, with a standard error of about 0.11. In 6, the form leaves a lasting rearrangement of the film. In 2, the form lies over another that a wider search found at its site. In 1, the form relaxes to another structure in HSE06.", "r²SCAN": 0.16, "LAK": 0.17, "HSE06": 0.17}, {"member": "5.24 g/cm³, cooled at 10 K/ps", "note": "Over 24 values, with a standard error of about 0.11. In 3, the form relaxes to another structure in HSE06. In 2, the form lies over another that a wider search found at its site. In 6, the form leaves a lasting rearrangement of the film.", "r²SCAN": 0.22, "LAK": 0.22, "HSE06": 0.23}, {"member": "4.75 g/cm³, cooled at 10 K/ps", "note": "Over 24 values, with a standard error of about 0.07. In 3, the form leaves a lasting rearrangement of the film. In 3, the form lies over another that a wider search found at its site.", "r²SCAN": 0.27, "LAK": 0.27, "HSE06": 0.29}], "agreement": {"margin": 0.15, "all methods": {"on_each_member's_sign": {"agree": 4, "disagree": 0}, "on_each_pair's_order": {"agree": 0, "disagree": 0, "too_close_to_tell": 6}}, "LAK against r²SCAN": {"on_each_member's_sign": {"agree": 4, "disagree": 0}, "on_each_pair's_order": {"agree": 0, "disagree": 0, "too_close_to_tell": 6}, "mean_difference": 0.005, "mean_absolute_difference_as_percent_of_the_mean_size": 2.5, "mean_absolute_difference_in_changes_between_members_as_percent_of_their_mean_size": null}, "HSE06 against r²SCAN": {"on_each_member's_sign": {"agree": 4, "disagree": 0}, "on_each_pair's_order": {"agree": 0, "disagree": 0, "too_close_to_tell": 6}, "mean_difference": 0.0125, "mean_absolute_difference_as_percent_of_the_mean_size": 6.2, "mean_absolute_difference_in_changes_between_members_as_percent_of_their_mean_size": null}}}, {"quantity": "the mean over a film of the O 1s shift of the most changed O within 4 Å at charge −1 (with two electrons trapped on metals), with the hole, in eV", "methods_and_checks": ["Plane-wave PAW DFT in VASP 6.6.1, with the potentials In_d, Ga_d_GW, Zn, O and H, at 450 eV, in a periodic amorphous cell of about 72 metal atoms, made self-consistent at the one k-point (¼, ¼, ¼). Each run begins with a rough one in PBEsol, which in a charged cell gives a BRMIX warning, as it starts from neutral atoms. Every run is a single point at a structure that r²SCAN relaxed in our DFT code, in a cell that a learned potential had quenched. A defect's structure is a minimum from a search about one site. It needn't be the lowest there, nor its charge the stable one. The cell has one defect for about 100 O, and a uniform background cancels any charge. Its O are matched to the perfect film's by the least movement, which also names any vacant site, and a distance from the defect is from the nearest of that site and its H. r²SCAN and LAK are meta-GGAs, and HSE06 is a screened hybrid. A shift is a core electron's binding energy, as XPS sees it, less its element's mean in the perfect cell. An initial-state shift has no hole, and is that of the depth of r²SCAN's 1s level, for the metals too. A shift with the hole comes from the cost in total energy of taking an electron from one atom's O 1s, In 3d, Ga 2p or Zn 2p shell and out of the cell, while the valence electrons relax, without spin, and the atoms and the other core electrons are held. That cost less the 1s level's depth is set against its mean over eight O, or two atoms of that metal, drawn at random from the perfect cell, and the difference is added to the initial-state shift. A defect's cell is aligned with the perfect one on the levels of the half of the atoms that lie furthest from the defect. The atoms described are any hydroxyl's O, the nearest metal to any H on metal and, where electrons are trapped, the nearby metal or pair of metals whose spheres gain most s electrons in r²SCAN. Beside an H, those must also match the metals that hold the electrons in our DFT code. If that leaves no O or no metal, the most changed one is added, which is that within 4 Å whose 1s level the defect moves most, up or down. In, Ga and Zn count as bonded to O within 2.65, 2.35 and 2.5 Å, and to H within 2.45, 2.2 and 2.25, and H to O within 1.3. An initial-state shift can have the wrong sign beside a defect: in our first 450 or so defects, r²SCAN's hole added 0.4 to 1.0 eV at a hydroxyl, and took 0.3 to 1.0 eV from a metal with trapped electrons, 0.2 ± 0.1 from a hydride's metal and 0.1 ± 0.2 from an O beside a vacancy. Beside a charged defect that was alone, with no free carriers, the shifts would be roughly 0.2 eV higher for each positive charge and lower for each negative one, which can be 100% of them, and that isn't added. The few drawn atoms leave the zero of the shifts with a hole unsure by about 0.04 eV, or 8% of a shift of 0.5 eV. In five defects' cells, a cutoff of 600 eV or four k-points moved r²SCAN's shifts by at most 0.01 eV, or 2% of their mean size. Between gases, such shifts were within about 5% of those of PySCF with all electrons, though each metal had only two or three gases. No larger cell was tried, and no second code has repeated a film. Against hydroxyls' measured O 1s shifts in eight crystalline hydroxides and oxyhydroxides, r²SCAN's were 14% (0.16 eV) off on average, mostly too small, which passes our bar of 25%. LAK's and HSE06's were 12% off. In amorphous InGaZnO₄, ZnGa₂O₄ and ZnAl₂O₄, seven separations of O 1s from a metal's line, less the same in that metal's own oxide, were 92% (0.23 eV) off in r²SCAN, which misses that bar, though the sources themselves scatter by 0.1 to 0.3 eV. The shifts of metal–metal bonds in GaSe and InSe had the right sign and were 33% too small, but are too few for a test. No shift at a vacancy or a hydride was checked. Sites with no such form, which can be most of them, give no value. Two sites that lead to one form count once, and a quantity is over those that have it in all its methods. The methods share their atoms, so they can agree on a difference that is only the sample's scatter."], "members": [{"member": "5.84 g/cm³, cooled at 10 K/ps", "note": "Over 66 values, with a standard error of about 0.06. In 13, the form leaves a lasting rearrangement of the film. In 44, the form lies over another that a wider search found at its site. In 66, the form is of a sort that in HSE06 is almost never as stable as charge +1, except in Ga-rich films with no In. In 36, the form is shallow in r²SCAN, and may ionise in a larger cell. In 2, the form relaxes to another structure in HSE06.", "r²SCAN": -0.38, "LAK": -0.4, "HSE06": -0.41}, {"member": "5.53 g/cm³, cooled at 10 K/ps", "note": "Over 29 values, with a standard error of about 0.10. In 11, the form lies over another that a wider search found at its site. In 29, the form is of a sort that in HSE06 is almost never as stable as charge +1, except in Ga-rich films with no In. In 10, the form leaves a lasting rearrangement of the film. In 11, the form is shallow in r²SCAN, and may ionise in a larger cell. In 2, the form relaxes to another structure in HSE06.", "r²SCAN": -0.3, "LAK": -0.31, "HSE06": -0.32}, {"member": "5.24 g/cm³, cooled at 10 K/ps", "note": "Over 30 values, with a standard error of about 0.08. In 12, the form is shallow in r²SCAN, and may ionise in a larger cell. In 30, the form is of a sort that in HSE06 is almost never as stable as charge +1, except in Ga-rich films with no In. In 13, the form lies over another that a wider search found at its site. In 3, the form leaves a lasting rearrangement of the film.", "r²SCAN": -0.22, "LAK": -0.23, "HSE06": -0.24}, {"member": "4.75 g/cm³, cooled at 10 K/ps", "note": "Over 26 values, with a standard error of about 0.08. In 14, the form is shallow in r²SCAN, and may ionise in a larger cell. In 7, the form lies over another that a wider search found at its site. In 26, the form is of a sort that in HSE06 is almost never as stable as charge +1, except in Ga-rich films with no In. In 1, the form relaxes to another structure in HSE06. In 2, the form leaves a lasting rearrangement of the film.", "r²SCAN": -0.63, "LAK": -0.64, "HSE06": -0.68}], "agreement": {"margin": 0.15, "all methods": {"on_each_member's_sign": {"agree": 4, "disagree": 0}, "on_each_pair's_order": {"agree": 4, "disagree": 0, "too_close_to_tell": 2}}, "LAK against r²SCAN": {"on_each_member's_sign": {"agree": 4, "disagree": 0}, "on_each_pair's_order": {"agree": 4, "disagree": 0, "too_close_to_tell": 2}, "mean_difference": -0.0125, "mean_absolute_difference_as_percent_of_the_mean_size": 3.3, "mean_absolute_difference_in_changes_between_members_as_percent_of_their_mean_size": 2.3}, "HSE06 against r²SCAN": {"on_each_member's_sign": {"agree": 4, "disagree": 0}, "on_each_pair's_order": {"agree": 4, "disagree": 0, "too_close_to_tell": 2}, "mean_difference": -0.03, "mean_absolute_difference_as_percent_of_the_mean_size": 7.8, "mean_absolute_difference_in_changes_between_members_as_percent_of_their_mean_size": 7.6}}}, {"quantity": "the mean over a film of the Zn 2p shift of a metal with a share of the trapped electrons at charge −1 (with two electrons trapped on metals), with the hole, in eV", "methods_and_checks": ["Plane-wave PAW DFT in VASP 6.6.1, with the potentials In_d, Ga_d_GW, Zn, O and H, at 450 eV, in a periodic amorphous cell of about 72 metal atoms, made self-consistent at the one k-point (¼, ¼, ¼). Each run begins with a rough one in PBEsol, which in a charged cell gives a BRMIX warning, as it starts from neutral atoms. Every run is a single point at a structure that r²SCAN relaxed in our DFT code, in a cell that a learned potential had quenched. A defect's structure is a minimum from a search about one site. It needn't be the lowest there, nor its charge the stable one. The cell has one defect for about 100 O, and a uniform background cancels any charge. Its O are matched to the perfect film's by the least movement, which also names any vacant site, and a distance from the defect is from the nearest of that site and its H. r²SCAN and LAK are meta-GGAs, and HSE06 is a screened hybrid. A shift is a core electron's binding energy, as XPS sees it, less its element's mean in the perfect cell. An initial-state shift has no hole, and is that of the depth of r²SCAN's 1s level, for the metals too. A shift with the hole comes from the cost in total energy of taking an electron from one atom's O 1s, In 3d, Ga 2p or Zn 2p shell and out of the cell, while the valence electrons relax, without spin, and the atoms and the other core electrons are held. That cost less the 1s level's depth is set against its mean over eight O, or two atoms of that metal, drawn at random from the perfect cell, and the difference is added to the initial-state shift. A defect's cell is aligned with the perfect one on the levels of the half of the atoms that lie furthest from the defect. The atoms described are any hydroxyl's O, the nearest metal to any H on metal and, where electrons are trapped, the nearby metal or pair of metals whose spheres gain most s electrons in r²SCAN. Beside an H, those must also match the metals that hold the electrons in our DFT code. If that leaves no O or no metal, the most changed one is added, which is that within 4 Å whose 1s level the defect moves most, up or down. In, Ga and Zn count as bonded to O within 2.65, 2.35 and 2.5 Å, and to H within 2.45, 2.2 and 2.25, and H to O within 1.3. An initial-state shift can have the wrong sign beside a defect: in our first 450 or so defects, r²SCAN's hole added 0.4 to 1.0 eV at a hydroxyl, and took 0.3 to 1.0 eV from a metal with trapped electrons, 0.2 ± 0.1 from a hydride's metal and 0.1 ± 0.2 from an O beside a vacancy. Beside a charged defect that was alone, with no free carriers, the shifts would be roughly 0.2 eV higher for each positive charge and lower for each negative one, which can be 100% of them, and that isn't added. The few drawn atoms leave the zero of the shifts with a hole unsure by about 0.04 eV, or 8% of a shift of 0.5 eV. In five defects' cells, a cutoff of 600 eV or four k-points moved r²SCAN's shifts by at most 0.01 eV, or 2% of their mean size. Between gases, such shifts were within about 5% of those of PySCF with all electrons, though each metal had only two or three gases. No larger cell was tried, and no second code has repeated a film. Against hydroxyls' measured O 1s shifts in eight crystalline hydroxides and oxyhydroxides, r²SCAN's were 14% (0.16 eV) off on average, mostly too small, which passes our bar of 25%. LAK's and HSE06's were 12% off. In amorphous InGaZnO₄, ZnGa₂O₄ and ZnAl₂O₄, seven separations of O 1s from a metal's line, less the same in that metal's own oxide, were 92% (0.23 eV) off in r²SCAN, which misses that bar, though the sources themselves scatter by 0.1 to 0.3 eV. The shifts of metal–metal bonds in GaSe and InSe had the right sign and were 33% too small, but are too few for a test. No shift at a vacancy or a hydride was checked. Sites with no such form, which can be most of them, give no value. Two sites that lead to one form count once, and a quantity is over those that have it in all its methods. The methods share their atoms, so they can agree on a difference that is only the sample's scatter."], "members": [{"member": "5.84 g/cm³, cooled at 10 K/ps", "note": "Over 27 values, with a standard error of about 0.06. In 7, the form leaves a lasting rearrangement of the film. In 17, the form lies over another that a wider search found at its site. In 27, the form is of a sort that in HSE06 is almost never as stable as charge +1, except in Ga-rich films with no In. In 13, the form is shallow in r²SCAN, and may ionise in a larger cell.", "r²SCAN": -0.07, "LAK": -0.12, "HSE06": -0.13}, {"member": "5.53 g/cm³, cooled at 10 K/ps", "note": "Over 12 values, with a standard error of about 0.12. In 7, the form lies over another that a wider search found at its site. In 12, the form is of a sort that in HSE06 is almost never as stable as charge +1, except in Ga-rich films with no In. In 5, the form leaves a lasting rearrangement of the film. In 6, the form is shallow in r²SCAN, and may ionise in a larger cell. In 1, the form relaxes to another structure in HSE06.", "r²SCAN": 0.04, "LAK": -0.01, "HSE06": -0.02}, {"member": "5.24 g/cm³, cooled at 10 K/ps", "note": "Over 11 values, with a standard error of about 0.11. In 5, the form lies over another that a wider search found at its site. In 11, the form is of a sort that in HSE06 is almost never as stable as charge +1, except in Ga-rich films with no In. In 2, the form is shallow in r²SCAN, and may ionise in a larger cell.", "r²SCAN": 0.01, "LAK": -0.02, "HSE06": -0.04}, {"member": "4.75 g/cm³, cooled at 10 K/ps", "note": "Over 4 values, with a standard error of about 0.27. In 2, the form is shallow in r²SCAN, and may ionise in a larger cell. In 4, the form lies over another that a wider search found at its site. In 4, the form is of a sort that in HSE06 is almost never as stable as charge +1, except in Ga-rich films with no In.", "r²SCAN": -0.22, "LAK": -0.23, "HSE06": -0.29}], "agreement": {"margin": 0.39, "all methods": {"on_each_member's_sign": {"agree": 0, "disagree": 0, "too_close_to_tell": 4}, "on_each_pair's_order": {"agree": 0, "disagree": 0, "too_close_to_tell": 6}}, "LAK against r²SCAN": {"on_each_member's_sign": {"agree": 0, "disagree": 0, "too_close_to_tell": 4}, "on_each_pair's_order": {"agree": 0, "disagree": 0, "too_close_to_tell": 6}, "mean_difference": -0.035, "mean_absolute_difference_as_percent_of_the_mean_size": null, "mean_absolute_difference_in_changes_between_members_as_percent_of_their_mean_size": null}, "HSE06 against r²SCAN": {"on_each_member's_sign": {"agree": 0, "disagree": 0, "too_close_to_tell": 4}, "on_each_pair's_order": {"agree": 0, "disagree": 0, "too_close_to_tell": 6}, "mean_difference": -0.06, "mean_absolute_difference_as_percent_of_the_mean_size": null, "mean_absolute_difference_in_changes_between_members_as_percent_of_their_mean_size": null}}}, {"quantity": "the mean over a film of the Zn 2p shift of the nearest metal to an H on metal at charge +1, with the hole, in eV", "methods_and_checks": ["Plane-wave PAW DFT in VASP 6.6.1, with the potentials In_d, Ga_d_GW, Zn, O and H, at 450 eV, in a periodic amorphous cell of about 72 metal atoms, made self-consistent at the one k-point (¼, ¼, ¼). Each run begins with a rough one in PBEsol, which in a charged cell gives a BRMIX warning, as it starts from neutral atoms. Every run is a single point at a structure that r²SCAN relaxed in our DFT code, in a cell that a learned potential had quenched. A defect's structure is a minimum from a search about one site. It needn't be the lowest there, nor its charge the stable one. The cell has one defect for about 100 O, and a uniform background cancels any charge. Its O are matched to the perfect film's by the least movement, which also names any vacant site, and a distance from the defect is from the nearest of that site and its H. r²SCAN and LAK are meta-GGAs, and HSE06 is a screened hybrid. A shift is a core electron's binding energy, as XPS sees it, less its element's mean in the perfect cell. An initial-state shift has no hole, and is that of the depth of r²SCAN's 1s level, for the metals too. A shift with the hole comes from the cost in total energy of taking an electron from one atom's O 1s, In 3d, Ga 2p or Zn 2p shell and out of the cell, while the valence electrons relax, without spin, and the atoms and the other core electrons are held. That cost less the 1s level's depth is set against its mean over eight O, or two atoms of that metal, drawn at random from the perfect cell, and the difference is added to the initial-state shift. A defect's cell is aligned with the perfect one on the levels of the half of the atoms that lie furthest from the defect. The atoms described are any hydroxyl's O, the nearest metal to any H on metal and, where electrons are trapped, the nearby metal or pair of metals whose spheres gain most s electrons in r²SCAN. Beside an H, those must also match the metals that hold the electrons in our DFT code. If that leaves no O or no metal, the most changed one is added, which is that within 4 Å whose 1s level the defect moves most, up or down. In, Ga and Zn count as bonded to O within 2.65, 2.35 and 2.5 Å, and to H within 2.45, 2.2 and 2.25, and H to O within 1.3. An initial-state shift can have the wrong sign beside a defect: in our first 450 or so defects, r²SCAN's hole added 0.4 to 1.0 eV at a hydroxyl, and took 0.3 to 1.0 eV from a metal with trapped electrons, 0.2 ± 0.1 from a hydride's metal and 0.1 ± 0.2 from an O beside a vacancy. Beside a charged defect that was alone, with no free carriers, the shifts would be roughly 0.2 eV higher for each positive charge and lower for each negative one, which can be 100% of them, and that isn't added. The few drawn atoms leave the zero of the shifts with a hole unsure by about 0.04 eV, or 8% of a shift of 0.5 eV. In five defects' cells, a cutoff of 600 eV or four k-points moved r²SCAN's shifts by at most 0.01 eV, or 2% of their mean size. Between gases, such shifts were within about 5% of those of PySCF with all electrons, though each metal had only two or three gases. No larger cell was tried, and no second code has repeated a film. Against hydroxyls' measured O 1s shifts in eight crystalline hydroxides and oxyhydroxides, r²SCAN's were 14% (0.16 eV) off on average, mostly too small, which passes our bar of 25%. LAK's and HSE06's were 12% off. In amorphous InGaZnO₄, ZnGa₂O₄ and ZnAl₂O₄, seven separations of O 1s from a metal's line, less the same in that metal's own oxide, were 92% (0.23 eV) off in r²SCAN, which misses that bar, though the sources themselves scatter by 0.1 to 0.3 eV. The shifts of metal–metal bonds in GaSe and InSe had the right sign and were 33% too small, but are too few for a test. No shift at a vacancy or a hydride was checked. Sites with no such form, which can be most of them, give no value. Two sites that lead to one form count once, and a quantity is over those that have it in all its methods. The methods share their atoms, so they can agree on a difference that is only the sample's scatter."], "members": [{"member": "5.84 g/cm³, cooled at 10 K/ps", "note": "Over 17 values, with a standard error of about 0.09. In 4, the form leaves a lasting rearrangement of the film. In 1, the form lies over another that a wider search found at its site. In 1, the form relaxes to another structure in HSE06.", "r²SCAN": 0.35, "LAK": 0.34, "HSE06": 0.36}, {"member": "5.53 g/cm³, cooled at 10 K/ps", "note": "Over 4 values, with a standard error of about 0.09. In 1, the form lies over another that a wider search found at its site. In 1, the form leaves a lasting rearrangement of the film.", "r²SCAN": 0.62, "LAK": 0.64, "HSE06": 0.63}, {"member": "5.24 g/cm³, cooled at 10 K/ps", "note": "Over 7 values, with a standard error of about 0.11. In 3, the form leaves a lasting rearrangement of the film. In 1, the form relaxes to another structure in HSE06.", "r²SCAN": 0.32, "LAK": 0.31, "HSE06": 0.32}, {"member": "4.75 g/cm³, cooled at 10 K/ps", "note": "Over 4 values, with a standard error of about 0.13.", "r²SCAN": 0.3, "LAK": 0.29, "HSE06": 0.3}], "agreement": {"margin": 0.19, "all methods": {"on_each_member's_sign": {"agree": 4, "disagree": 0}, "on_each_pair's_order": {"agree": 3, "disagree": 0, "too_close_to_tell": 3}}, "LAK against r²SCAN": {"on_each_member's_sign": {"agree": 4, "disagree": 0}, "on_each_pair's_order": {"agree": 3, "disagree": 0, "too_close_to_tell": 3}, "mean_difference": -0.0025, "mean_absolute_difference_as_percent_of_the_mean_size": 3.1, "mean_absolute_difference_in_changes_between_members_as_percent_of_their_mean_size": null}, "HSE06 against r²SCAN": {"on_each_member's_sign": {"agree": 4, "disagree": 0}, "on_each_pair's_order": {"agree": 3, "disagree": 0, "too_close_to_tell": 3}, "mean_difference": 0.005, "mean_absolute_difference_as_percent_of_the_mean_size": 1.3, "mean_absolute_difference_in_changes_between_members_as_percent_of_their_mean_size": null}}}, {"quantity": "the mean over a film of the Zn 2p shift of the nearest metal to an H on metal at charge −1 (with two electrons trapped on metals), with the hole, in eV", "methods_and_checks": ["Plane-wave PAW DFT in VASP 6.6.1, with the potentials In_d, Ga_d_GW, Zn, O and H, at 450 eV, in a periodic amorphous cell of about 72 metal atoms, made self-consistent at the one k-point (¼, ¼, ¼). Each run begins with a rough one in PBEsol, which in a charged cell gives a BRMIX warning, as it starts from neutral atoms. Every run is a single point at a structure that r²SCAN relaxed in our DFT code, in a cell that a learned potential had quenched. A defect's structure is a minimum from a search about one site. It needn't be the lowest there, nor its charge the stable one. The cell has one defect for about 100 O, and a uniform background cancels any charge. Its O are matched to the perfect film's by the least movement, which also names any vacant site, and a distance from the defect is from the nearest of that site and its H. r²SCAN and LAK are meta-GGAs, and HSE06 is a screened hybrid. A shift is a core electron's binding energy, as XPS sees it, less its element's mean in the perfect cell. An initial-state shift has no hole, and is that of the depth of r²SCAN's 1s level, for the metals too. A shift with the hole comes from the cost in total energy of taking an electron from one atom's O 1s, In 3d, Ga 2p or Zn 2p shell and out of the cell, while the valence electrons relax, without spin, and the atoms and the other core electrons are held. That cost less the 1s level's depth is set against its mean over eight O, or two atoms of that metal, drawn at random from the perfect cell, and the difference is added to the initial-state shift. A defect's cell is aligned with the perfect one on the levels of the half of the atoms that lie furthest from the defect. The atoms described are any hydroxyl's O, the nearest metal to any H on metal and, where electrons are trapped, the nearby metal or pair of metals whose spheres gain most s electrons in r²SCAN. Beside an H, those must also match the metals that hold the electrons in our DFT code. If that leaves no O or no metal, the most changed one is added, which is that within 4 Å whose 1s level the defect moves most, up or down. In, Ga and Zn count as bonded to O within 2.65, 2.35 and 2.5 Å, and to H within 2.45, 2.2 and 2.25, and H to O within 1.3. An initial-state shift can have the wrong sign beside a defect: in our first 450 or so defects, r²SCAN's hole added 0.4 to 1.0 eV at a hydroxyl, and took 0.3 to 1.0 eV from a metal with trapped electrons, 0.2 ± 0.1 from a hydride's metal and 0.1 ± 0.2 from an O beside a vacancy. Beside a charged defect that was alone, with no free carriers, the shifts would be roughly 0.2 eV higher for each positive charge and lower for each negative one, which can be 100% of them, and that isn't added. The few drawn atoms leave the zero of the shifts with a hole unsure by about 0.04 eV, or 8% of a shift of 0.5 eV. In five defects' cells, a cutoff of 600 eV or four k-points moved r²SCAN's shifts by at most 0.01 eV, or 2% of their mean size. Between gases, such shifts were within about 5% of those of PySCF with all electrons, though each metal had only two or three gases. No larger cell was tried, and no second code has repeated a film. Against hydroxyls' measured O 1s shifts in eight crystalline hydroxides and oxyhydroxides, r²SCAN's were 14% (0.16 eV) off on average, mostly too small, which passes our bar of 25%. LAK's and HSE06's were 12% off. In amorphous InGaZnO₄, ZnGa₂O₄ and ZnAl₂O₄, seven separations of O 1s from a metal's line, less the same in that metal's own oxide, were 92% (0.23 eV) off in r²SCAN, which misses that bar, though the sources themselves scatter by 0.1 to 0.3 eV. The shifts of metal–metal bonds in GaSe and InSe had the right sign and were 33% too small, but are too few for a test. No shift at a vacancy or a hydride was checked. Sites with no such form, which can be most of them, give no value. Two sites that lead to one form count once, and a quantity is over those that have it in all its methods. The methods share their atoms, so they can agree on a difference that is only the sample's scatter."], "members": [{"member": "5.84 g/cm³, cooled at 10 K/ps", "note": "Over 24 values, with a standard error of about 0.05. In 10, the form is shallow in r²SCAN, and may ionise in a larger cell. In 24, the form is of a sort that in HSE06 is almost never as stable as charge +1, except in Ga-rich films with no In. In 14, the form lies over another that a wider search found at its site. In 4, the form leaves a lasting rearrangement of the film.", "r²SCAN": 0.03, "LAK": 0.01, "HSE06": 0.01}, {"member": "5.53 g/cm³, cooled at 10 K/ps", "note": "Over 8 values, with a standard error of about 0.09. In 3, the form leaves a lasting rearrangement of the film. In 8, the form is of a sort that in HSE06 is almost never as stable as charge +1, except in Ga-rich films with no In. In 5, the form is shallow in r²SCAN, and may ionise in a larger cell. In 1, the form lies over another that a wider search found at its site.", "r²SCAN": 0.17, "LAK": 0.14, "HSE06": 0.14}, {"member": "5.24 g/cm³, cooled at 10 K/ps", "note": "Over 12 values, with a standard error of about 0.10. In 5, the form lies over another that a wider search found at its site. In 12, the form is of a sort that in HSE06 is almost never as stable as charge +1, except in Ga-rich films with no In. In 4, the form is shallow in r²SCAN, and may ionise in a larger cell.", "r²SCAN": -0.05, "LAK": -0.08, "HSE06": -0.11}, {"member": "4.75 g/cm³, cooled at 10 K/ps", "note": "Over 5 values, with a standard error of about 0.19. In 5, the form is of a sort that in HSE06 is almost never as stable as charge +1, except in Ga-rich films with no In. In 2, the form is shallow in r²SCAN, and may ionise in a larger cell.", "r²SCAN": -0.13, "LAK": -0.16, "HSE06": -0.18}], "agreement": {"margin": 0.27, "all methods": {"on_each_member's_sign": {"agree": 0, "disagree": 0, "too_close_to_tell": 4}, "on_each_pair's_order": {"agree": 1, "disagree": 0, "too_close_to_tell": 5}}, "LAK against r²SCAN": {"on_each_member's_sign": {"agree": 0, "disagree": 0, "too_close_to_tell": 4}, "on_each_pair's_order": {"agree": 1, "disagree": 0, "too_close_to_tell": 5}, "mean_difference": -0.0275, "mean_absolute_difference_as_percent_of_the_mean_size": null, "mean_absolute_difference_in_changes_between_members_as_percent_of_their_mean_size": null}, "HSE06 against r²SCAN": {"on_each_member's_sign": {"agree": 0, "disagree": 0, "too_close_to_tell": 4}, "on_each_pair's_order": {"agree": 1, "disagree": 0, "too_close_to_tell": 5}, "mean_difference": -0.04, "mean_absolute_difference_as_percent_of_the_mean_size": null, "mean_absolute_difference_in_changes_between_members_as_percent_of_their_mean_size": null}}}, {"quantity": "the mean over a film of the change from the perfect film in the mean initial-state shift of the O within 4 Å of the defect at charge +1, in eV", "methods_and_checks": ["Plane-wave PAW DFT in VASP 6.6.1, with the potentials In_d, Ga_d_GW, Zn, O and H, at 450 eV, in a periodic amorphous cell of about 72 metal atoms, made self-consistent at the one k-point (¼, ¼, ¼). Each run begins with a rough one in PBEsol, which in a charged cell gives a BRMIX warning, as it starts from neutral atoms. Every run is a single point at a structure that r²SCAN relaxed in our DFT code, in a cell that a learned potential had quenched. A defect's structure is a minimum from a search about one site. It needn't be the lowest there, nor its charge the stable one. The cell has one defect for about 100 O, and a uniform background cancels any charge. Its O are matched to the perfect film's by the least movement, which also names any vacant site, and a distance from the defect is from the nearest of that site and its H. r²SCAN and LAK are meta-GGAs, and HSE06 is a screened hybrid. A shift is a core electron's binding energy, as XPS sees it, less its element's mean in the perfect cell. An initial-state shift has no hole, and is that of the depth of r²SCAN's 1s level, for the metals too. A shift with the hole comes from the cost in total energy of taking an electron from one atom's O 1s, In 3d, Ga 2p or Zn 2p shell and out of the cell, while the valence electrons relax, without spin, and the atoms and the other core electrons are held. That cost less the 1s level's depth is set against its mean over eight O, or two atoms of that metal, drawn at random from the perfect cell, and the difference is added to the initial-state shift. A defect's cell is aligned with the perfect one on the levels of the half of the atoms that lie furthest from the defect. The atoms described are any hydroxyl's O, the nearest metal to any H on metal and, where electrons are trapped, the nearby metal or pair of metals whose spheres gain most s electrons in r²SCAN. Beside an H, those must also match the metals that hold the electrons in our DFT code. If that leaves no O or no metal, the most changed one is added, which is that within 4 Å whose 1s level the defect moves most, up or down. In, Ga and Zn count as bonded to O within 2.65, 2.35 and 2.5 Å, and to H within 2.45, 2.2 and 2.25, and H to O within 1.3. An initial-state shift can have the wrong sign beside a defect: in our first 450 or so defects, r²SCAN's hole added 0.4 to 1.0 eV at a hydroxyl, and took 0.3 to 1.0 eV from a metal with trapped electrons, 0.2 ± 0.1 from a hydride's metal and 0.1 ± 0.2 from an O beside a vacancy. Beside a charged defect that was alone, with no free carriers, the shifts would be roughly 0.2 eV higher for each positive charge and lower for each negative one, which can be 100% of them, and that isn't added. The few drawn atoms leave the zero of the shifts with a hole unsure by about 0.04 eV, or 8% of a shift of 0.5 eV. In five defects' cells, a cutoff of 600 eV or four k-points moved r²SCAN's shifts by at most 0.01 eV, or 2% of their mean size. Between gases, such shifts were within about 5% of those of PySCF with all electrons, though each metal had only two or three gases. No larger cell was tried, and no second code has repeated a film. Against hydroxyls' measured O 1s shifts in eight crystalline hydroxides and oxyhydroxides, r²SCAN's were 14% (0.16 eV) off on average, mostly too small, which passes our bar of 25%. LAK's and HSE06's were 12% off. In amorphous InGaZnO₄, ZnGa₂O₄ and ZnAl₂O₄, seven separations of O 1s from a metal's line, less the same in that metal's own oxide, were 92% (0.23 eV) off in r²SCAN, which misses that bar, though the sources themselves scatter by 0.1 to 0.3 eV. The shifts of metal–metal bonds in GaSe and InSe had the right sign and were 33% too small, but are too few for a test. No shift at a vacancy or a hydride was checked. Sites with no such form, which can be most of them, give no value. Two sites that lead to one form count once, and a quantity is over those that have it in all its methods. The methods share their atoms, so they can agree on a difference that is only the sample's scatter."], "members": [{"member": "5.84 g/cm³, cooled at 10 K/ps", "note": "Over 48 values, with a standard error of about 0.01. In 10, the form leaves a lasting rearrangement of the film. In 4, the form lies over another that a wider search found at its site. In 2, the form relaxes to another structure in HSE06.", "r²SCAN": 0.11}, {"member": "5.53 g/cm³, cooled at 10 K/ps", "note": "Over 24 values, with a standard error of about 0.02. In 6, the form leaves a lasting rearrangement of the film. In 2, the form lies over another that a wider search found at its site. In 1, the form relaxes to another structure in HSE06.", "r²SCAN": 0.1}, {"member": "5.24 g/cm³, cooled at 10 K/ps", "note": "Over 24 values, with a standard error of about 0.03. In 3, the form relaxes to another structure in HSE06. In 2, the form lies over another that a wider search found at its site. In 6, the form leaves a lasting rearrangement of the film.", "r²SCAN": 0.09}, {"member": "4.75 g/cm³, cooled at 10 K/ps", "note": "Over 24 values, with a standard error of about 0.02. In 3, the form leaves a lasting rearrangement of the film. In 3, the form lies over another that a wider search found at its site.", "r²SCAN": 0.17}]}, {"quantity": "the mean over a film of the change from the perfect film in the mean initial-state shift of the O within 4 Å of the defect at charge −1 (with two electrons trapped on metals), in eV", "methods_and_checks": ["Plane-wave PAW DFT in VASP 6.6.1, with the potentials In_d, Ga_d_GW, Zn, O and H, at 450 eV, in a periodic amorphous cell of about 72 metal atoms, made self-consistent at the one k-point (¼, ¼, ¼). Each run begins with a rough one in PBEsol, which in a charged cell gives a BRMIX warning, as it starts from neutral atoms. Every run is a single point at a structure that r²SCAN relaxed in our DFT code, in a cell that a learned potential had quenched. A defect's structure is a minimum from a search about one site. It needn't be the lowest there, nor its charge the stable one. The cell has one defect for about 100 O, and a uniform background cancels any charge. Its O are matched to the perfect film's by the least movement, which also names any vacant site, and a distance from the defect is from the nearest of that site and its H. r²SCAN and LAK are meta-GGAs, and HSE06 is a screened hybrid. A shift is a core electron's binding energy, as XPS sees it, less its element's mean in the perfect cell. An initial-state shift has no hole, and is that of the depth of r²SCAN's 1s level, for the metals too. A shift with the hole comes from the cost in total energy of taking an electron from one atom's O 1s, In 3d, Ga 2p or Zn 2p shell and out of the cell, while the valence electrons relax, without spin, and the atoms and the other core electrons are held. That cost less the 1s level's depth is set against its mean over eight O, or two atoms of that metal, drawn at random from the perfect cell, and the difference is added to the initial-state shift. A defect's cell is aligned with the perfect one on the levels of the half of the atoms that lie furthest from the defect. The atoms described are any hydroxyl's O, the nearest metal to any H on metal and, where electrons are trapped, the nearby metal or pair of metals whose spheres gain most s electrons in r²SCAN. Beside an H, those must also match the metals that hold the electrons in our DFT code. If that leaves no O or no metal, the most changed one is added, which is that within 4 Å whose 1s level the defect moves most, up or down. In, Ga and Zn count as bonded to O within 2.65, 2.35 and 2.5 Å, and to H within 2.45, 2.2 and 2.25, and H to O within 1.3. An initial-state shift can have the wrong sign beside a defect: in our first 450 or so defects, r²SCAN's hole added 0.4 to 1.0 eV at a hydroxyl, and took 0.3 to 1.0 eV from a metal with trapped electrons, 0.2 ± 0.1 from a hydride's metal and 0.1 ± 0.2 from an O beside a vacancy. Beside a charged defect that was alone, with no free carriers, the shifts would be roughly 0.2 eV higher for each positive charge and lower for each negative one, which can be 100% of them, and that isn't added. The few drawn atoms leave the zero of the shifts with a hole unsure by about 0.04 eV, or 8% of a shift of 0.5 eV. In five defects' cells, a cutoff of 600 eV or four k-points moved r²SCAN's shifts by at most 0.01 eV, or 2% of their mean size. Between gases, such shifts were within about 5% of those of PySCF with all electrons, though each metal had only two or three gases. No larger cell was tried, and no second code has repeated a film. Against hydroxyls' measured O 1s shifts in eight crystalline hydroxides and oxyhydroxides, r²SCAN's were 14% (0.16 eV) off on average, mostly too small, which passes our bar of 25%. LAK's and HSE06's were 12% off. In amorphous InGaZnO₄, ZnGa₂O₄ and ZnAl₂O₄, seven separations of O 1s from a metal's line, less the same in that metal's own oxide, were 92% (0.23 eV) off in r²SCAN, which misses that bar, though the sources themselves scatter by 0.1 to 0.3 eV. The shifts of metal–metal bonds in GaSe and InSe had the right sign and were 33% too small, but are too few for a test. No shift at a vacancy or a hydride was checked. Sites with no such form, which can be most of them, give no value. Two sites that lead to one form count once, and a quantity is over those that have it in all its methods. The methods share their atoms, so they can agree on a difference that is only the sample's scatter."], "members": [{"member": "5.84 g/cm³, cooled at 10 K/ps", "note": "Over 66 values, with a standard error of about 0.01. In 13, the form leaves a lasting rearrangement of the film. In 44, the form lies over another that a wider search found at its site. In 66, the form is of a sort that in HSE06 is almost never as stable as charge +1, except in Ga-rich films with no In. In 36, the form is shallow in r²SCAN, and may ionise in a larger cell. In 2, the form relaxes to another structure in HSE06.", "r²SCAN": -0.06}, {"member": "5.53 g/cm³, cooled at 10 K/ps", "note": "Over 29 values, with a standard error of about 0.02. In 11, the form lies over another that a wider search found at its site. In 29, the form is of a sort that in HSE06 is almost never as stable as charge +1, except in Ga-rich films with no In. In 10, the form leaves a lasting rearrangement of the film. In 11, the form is shallow in r²SCAN, and may ionise in a larger cell. In 2, the form relaxes to another structure in HSE06.", "r²SCAN": -0.07}, {"member": "5.24 g/cm³, cooled at 10 K/ps", "note": "Over 30 values, with a standard error of about 0.02. In 12, the form is shallow in r²SCAN, and may ionise in a larger cell. In 30, the form is of a sort that in HSE06 is almost never as stable as charge +1, except in Ga-rich films with no In. In 13, the form lies over another that a wider search found at its site. In 3, the form leaves a lasting rearrangement of the film.", "r²SCAN": -0.07}, {"member": "4.75 g/cm³, cooled at 10 K/ps", "note": "Over 26 values, with a standard error of about 0.03. In 14, the form is shallow in r²SCAN, and may ionise in a larger cell. In 7, the form lies over another that a wider search found at its site. In 26, the form is of a sort that in HSE06 is almost never as stable as charge +1, except in Ga-rich films with no In. In 1, the form relaxes to another structure in HSE06. In 2, the form leaves a lasting rearrangement of the film.", "r²SCAN": -0.13}]}, {"quantity": "the mean over a film of the change from the perfect film in the number of the cell's O with an initial-state shift of over +0.8 eV at charge +1", "methods_and_checks": ["Plane-wave PAW DFT in VASP 6.6.1, with the potentials In_d, Ga_d_GW, Zn, O and H, at 450 eV, in a periodic amorphous cell of about 72 metal atoms, made self-consistent at the one k-point (¼, ¼, ¼). Each run begins with a rough one in PBEsol, which in a charged cell gives a BRMIX warning, as it starts from neutral atoms. Every run is a single point at a structure that r²SCAN relaxed in our DFT code, in a cell that a learned potential had quenched. A defect's structure is a minimum from a search about one site. It needn't be the lowest there, nor its charge the stable one. The cell has one defect for about 100 O, and a uniform background cancels any charge. Its O are matched to the perfect film's by the least movement, which also names any vacant site, and a distance from the defect is from the nearest of that site and its H. r²SCAN and LAK are meta-GGAs, and HSE06 is a screened hybrid. A shift is a core electron's binding energy, as XPS sees it, less its element's mean in the perfect cell. An initial-state shift has no hole, and is that of the depth of r²SCAN's 1s level, for the metals too. A shift with the hole comes from the cost in total energy of taking an electron from one atom's O 1s, In 3d, Ga 2p or Zn 2p shell and out of the cell, while the valence electrons relax, without spin, and the atoms and the other core electrons are held. That cost less the 1s level's depth is set against its mean over eight O, or two atoms of that metal, drawn at random from the perfect cell, and the difference is added to the initial-state shift. A defect's cell is aligned with the perfect one on the levels of the half of the atoms that lie furthest from the defect. The atoms described are any hydroxyl's O, the nearest metal to any H on metal and, where electrons are trapped, the nearby metal or pair of metals whose spheres gain most s electrons in r²SCAN. Beside an H, those must also match the metals that hold the electrons in our DFT code. If that leaves no O or no metal, the most changed one is added, which is that within 4 Å whose 1s level the defect moves most, up or down. In, Ga and Zn count as bonded to O within 2.65, 2.35 and 2.5 Å, and to H within 2.45, 2.2 and 2.25, and H to O within 1.3. An initial-state shift can have the wrong sign beside a defect: in our first 450 or so defects, r²SCAN's hole added 0.4 to 1.0 eV at a hydroxyl, and took 0.3 to 1.0 eV from a metal with trapped electrons, 0.2 ± 0.1 from a hydride's metal and 0.1 ± 0.2 from an O beside a vacancy. Beside a charged defect that was alone, with no free carriers, the shifts would be roughly 0.2 eV higher for each positive charge and lower for each negative one, which can be 100% of them, and that isn't added. The few drawn atoms leave the zero of the shifts with a hole unsure by about 0.04 eV, or 8% of a shift of 0.5 eV. In five defects' cells, a cutoff of 600 eV or four k-points moved r²SCAN's shifts by at most 0.01 eV, or 2% of their mean size. Between gases, such shifts were within about 5% of those of PySCF with all electrons, though each metal had only two or three gases. No larger cell was tried, and no second code has repeated a film. Against hydroxyls' measured O 1s shifts in eight crystalline hydroxides and oxyhydroxides, r²SCAN's were 14% (0.16 eV) off on average, mostly too small, which passes our bar of 25%. LAK's and HSE06's were 12% off. In amorphous InGaZnO₄, ZnGa₂O₄ and ZnAl₂O₄, seven separations of O 1s from a metal's line, less the same in that metal's own oxide, were 92% (0.23 eV) off in r²SCAN, which misses that bar, though the sources themselves scatter by 0.1 to 0.3 eV. The shifts of metal–metal bonds in GaSe and InSe had the right sign and were 33% too small, but are too few for a test. No shift at a vacancy or a hydride was checked. Sites with no such form, which can be most of them, give no value. Two sites that lead to one form count once, and a quantity is over those that have it in all its methods. The methods share their atoms, so they can agree on a difference that is only the sample's scatter."], "members": [{"member": "5.84 g/cm³, cooled at 10 K/ps", "note": "Over 48 values, with a standard error of about 0.13. In 10, the form leaves a lasting rearrangement of the film. In 4, the form lies over another that a wider search found at its site. In 2, the form relaxes to another structure in HSE06.", "r²SCAN": 0.65}, {"member": "5.53 g/cm³, cooled at 10 K/ps", "note": "Over 24 values, with a standard error of about 0.28. In 6, the form leaves a lasting rearrangement of the film. In 2, the form lies over another that a wider search found at its site. In 1, the form relaxes to another structure in HSE06.", "r²SCAN": 0.12}, {"member": "5.24 g/cm³, cooled at 10 K/ps", "note": "Over 24 values, with a standard error of about 0.25. In 3, the form relaxes to another structure in HSE06. In 2, the form lies over another that a wider search found at its site. In 6, the form leaves a lasting rearrangement of the film.", "r²SCAN": 0.62}, {"member": "4.75 g/cm³, cooled at 10 K/ps", "note": "Over 24 values, with a standard error of about 0.29. In 3, the form leaves a lasting rearrangement of the film. In 3, the form lies over another that a wider search found at its site.", "r²SCAN": 1.29}]}, {"quantity": "the mean over a film of the change from the perfect film in the number of the cell's O with an initial-state shift of over +0.8 eV at charge −1 (with two electrons trapped on metals)", "methods_and_checks": ["Plane-wave PAW DFT in VASP 6.6.1, with the potentials In_d, Ga_d_GW, Zn, O and H, at 450 eV, in a periodic amorphous cell of about 72 metal atoms, made self-consistent at the one k-point (¼, ¼, ¼). Each run begins with a rough one in PBEsol, which in a charged cell gives a BRMIX warning, as it starts from neutral atoms. Every run is a single point at a structure that r²SCAN relaxed in our DFT code, in a cell that a learned potential had quenched. A defect's structure is a minimum from a search about one site. It needn't be the lowest there, nor its charge the stable one. The cell has one defect for about 100 O, and a uniform background cancels any charge. Its O are matched to the perfect film's by the least movement, which also names any vacant site, and a distance from the defect is from the nearest of that site and its H. r²SCAN and LAK are meta-GGAs, and HSE06 is a screened hybrid. A shift is a core electron's binding energy, as XPS sees it, less its element's mean in the perfect cell. An initial-state shift has no hole, and is that of the depth of r²SCAN's 1s level, for the metals too. A shift with the hole comes from the cost in total energy of taking an electron from one atom's O 1s, In 3d, Ga 2p or Zn 2p shell and out of the cell, while the valence electrons relax, without spin, and the atoms and the other core electrons are held. That cost less the 1s level's depth is set against its mean over eight O, or two atoms of that metal, drawn at random from the perfect cell, and the difference is added to the initial-state shift. A defect's cell is aligned with the perfect one on the levels of the half of the atoms that lie furthest from the defect. The atoms described are any hydroxyl's O, the nearest metal to any H on metal and, where electrons are trapped, the nearby metal or pair of metals whose spheres gain most s electrons in r²SCAN. Beside an H, those must also match the metals that hold the electrons in our DFT code. If that leaves no O or no metal, the most changed one is added, which is that within 4 Å whose 1s level the defect moves most, up or down. In, Ga and Zn count as bonded to O within 2.65, 2.35 and 2.5 Å, and to H within 2.45, 2.2 and 2.25, and H to O within 1.3. An initial-state shift can have the wrong sign beside a defect: in our first 450 or so defects, r²SCAN's hole added 0.4 to 1.0 eV at a hydroxyl, and took 0.3 to 1.0 eV from a metal with trapped electrons, 0.2 ± 0.1 from a hydride's metal and 0.1 ± 0.2 from an O beside a vacancy. Beside a charged defect that was alone, with no free carriers, the shifts would be roughly 0.2 eV higher for each positive charge and lower for each negative one, which can be 100% of them, and that isn't added. The few drawn atoms leave the zero of the shifts with a hole unsure by about 0.04 eV, or 8% of a shift of 0.5 eV. In five defects' cells, a cutoff of 600 eV or four k-points moved r²SCAN's shifts by at most 0.01 eV, or 2% of their mean size. Between gases, such shifts were within about 5% of those of PySCF with all electrons, though each metal had only two or three gases. No larger cell was tried, and no second code has repeated a film. Against hydroxyls' measured O 1s shifts in eight crystalline hydroxides and oxyhydroxides, r²SCAN's were 14% (0.16 eV) off on average, mostly too small, which passes our bar of 25%. LAK's and HSE06's were 12% off. In amorphous InGaZnO₄, ZnGa₂O₄ and ZnAl₂O₄, seven separations of O 1s from a metal's line, less the same in that metal's own oxide, were 92% (0.23 eV) off in r²SCAN, which misses that bar, though the sources themselves scatter by 0.1 to 0.3 eV. The shifts of metal–metal bonds in GaSe and InSe had the right sign and were 33% too small, but are too few for a test. No shift at a vacancy or a hydride was checked. Sites with no such form, which can be most of them, give no value. Two sites that lead to one form count once, and a quantity is over those that have it in all its methods. The methods share their atoms, so they can agree on a difference that is only the sample's scatter."], "members": [{"member": "5.84 g/cm³, cooled at 10 K/ps", "note": "Over 66 values, with a standard error of about 0.11. In 13, the form leaves a lasting rearrangement of the film. In 44, the form lies over another that a wider search found at its site. In 66, the form is of a sort that in HSE06 is almost never as stable as charge +1, except in Ga-rich films with no In. In 36, the form is shallow in r²SCAN, and may ionise in a larger cell. In 2, the form relaxes to another structure in HSE06.", "r²SCAN": 0.06}, {"member": "5.53 g/cm³, cooled at 10 K/ps", "note": "Over 29 values, with a standard error of about 0.20. In 11, the form lies over another that a wider search found at its site. In 29, the form is of a sort that in HSE06 is almost never as stable as charge +1, except in Ga-rich films with no In. In 10, the form leaves a lasting rearrangement of the film. In 11, the form is shallow in r²SCAN, and may ionise in a larger cell. In 2, the form relaxes to another structure in HSE06.", "r²SCAN": -0.41}, {"member": "5.24 g/cm³, cooled at 10 K/ps", "note": "Over 30 values, with a standard error of about 0.24. In 12, the form is shallow in r²SCAN, and may ionise in a larger cell. In 30, the form is of a sort that in HSE06 is almost never as stable as charge +1, except in Ga-rich films with no In. In 13, the form lies over another that a wider search found at its site. In 3, the form leaves a lasting rearrangement of the film.", "r²SCAN": -0.4}, {"member": "4.75 g/cm³, cooled at 10 K/ps", "note": "Over 26 values, with a standard error of about 0.19. In 14, the form is shallow in r²SCAN, and may ionise in a larger cell. In 7, the form lies over another that a wider search found at its site. In 26, the form is of a sort that in HSE06 is almost never as stable as charge +1, except in Ga-rich films with no In. In 1, the form relaxes to another structure in HSE06. In 2, the form leaves a lasting rearrangement of the film.", "r²SCAN": -0.15}]}]}